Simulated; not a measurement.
{"formula": "C13H9BrN2O2", "space_group": "P2_1", "property": "Bader charges", "method": {"name": "r²SCAN+rVV10, with Bader's analysis of the density", "program": "our DFT code", "known_error": "In our tests on over 100 crystals, our DFT code's and VASP's mean charges of an element differed by 0.01 e in the median, and by about 0.3 e at most, in perchlorates, where our DFT code's match a calculation with all the electrons."}, "notes": ["Sites are numbered by element in the order of the structure's list, and are given only where an element's atoms differ by 0.05 e or more.", "A Bader charge is not an oxidation state: in a salt it's usually smaller, and in an alloy it also counts how the atoms share the space.", "Our own script averages the atoms' charges, and gives any maximum of the density on a bond between two like atoms of a non-metal or metalloid to those atoms.", "The remaining notes are on the crystal's structure and ground state.", "In a crystal of molecules, the gap in r²SCAN+rVV10 was typically 35 to 45% narrower than by G₀W₀ in our tests."], "structure": {"cell": {"a": 3.747, "b": 5.714, "c": 25.452, "beta": 94.29}, "sites": [["C", "2a", 0.0379, 0, 0.1295], ["C", "2a", 0.0941, 0.9268, 0.1818], ["C", "2a", 0.1366, 0.8587, 0.0887], ["C", "2a", 0.0843, 0.6004, 0.6441], ["C", "2a", 0.0972, 0.6713, 0.6963], ["C", "2a", 0.2505, 0.7085, 0.1931], ["C", "2a", 0.2237, 0.6614, 0.5521], ["C", "2a", 0.2208, 0.7439, 0.6057], ["C", "2a", 0.2925, 0.6435, 0.101], ["C", "2a", 0.2377, 0.8937, 0.71], ["C", "2a", 0.3515, 0.5661, 0.1529], ["C", "2a", 0.3664, 0.9654, 0.6204], ["C", "2a", 0.3697, 0.0384, 0.673], ["H", "2a", -0.0279, 0.4309, 0.6327], ["H", "2a", 0.091, 0.9153, 0.0482], ["H", "2a", 0.0862, 0.6683, 0.8791], ["H", "2a", 0.1034, 0.4881, 0.5436], ["H", "2a", 0.2881, 0.6528, 0.2336], ["H", "2a", 0.2382, 0.9477, 0.7507], ["H", "2a", 0.4743, 0.3975, 0.1617], ["H", "2a", 0.4848, 0.0364, 0.5508], ["H", "2a", 0.5179, 0.7084, 0.3163], ["O", "2a", 0.3556, 0.7732, 0.5168], ["O", "2a", 0.4989, 0.6102, 0.4139], ["N", "2a", -0.0282, 0.5144, 0.7331], ["N", "2a", 0.0205, 0.5823, 0.7803], ["Br", "2a", 0.427, 0.4481, 0.0455]], "relaxed_in": "r²SCAN+rVV10", "starting_structure": "a measured one from the Crystallography Open Database"}, "values": {"mean_charges_e": {"C": 0.17, "H": 0.15, "O": -1.2, "N": -0.53, "Br": -0.09}, "charges_of_unlike_sites_e": {"C1": -0.02, "C2": 0.39, "C3": 0.02, "C4": -0.03, "C5": 0.41, "C6": -0.02, "C7": 0.96, "C8": -0.02, "C9": -0.12, "C10": -0.03, "C11": 0.01, "C12": 0.61, "C13": 0.0, "H1": 0.1, "H2": 0.08, "H3": 0.08, "H4": 0.09, "H5": 0.08, "H6": 0.1, "H7": 0.09, "H8": 0.65, "H9": 0.1}, "mean_basin_volumes_Å3": {"C": 9.8, "H": 5.4, "O": 17.6, "N": 13.8, "Br": 33.5}}, "ground_state": {"method": "r²SCAN+rVV10", "program": "our DFT code", "energy_above_hull_meV_per_atom": 339, "magnetic_order": "none"}, "notes_on_the_results": {"notes": ["The remaining notes are on the crystal's structure and ground state.", "Its volume ends 6% smaller than in the measured structure from which it began. The calculation leaves out thermal and zero-point expansion."]}, "run_times": {"this_property": ["Our DFT code, r²SCAN+rVV10 single point with Bader charges (54 atoms, 80 k-points): 24 s on 16 vCPUs (AMD EPYC)."]}}